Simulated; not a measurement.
{"what": "The least recoil energy that knocks H off a surface, as in sputtering and in the ion step of plasma atomic layer etching", "surface": "bare Si(100), with buckled dimers (p(2×2)), then modified (added H: 2 in the cell, or 1.7 per nm²)", "kick": "It's given to the H atom, along the outward normal.", "series": "Other records change the material, its ending, the modifier, its coverage, the kicked atoms or the angle.", "method": "Born–Oppenheimer molecular dynamics in plane-wave PAW DFT, with r²SCAN in VASP, a cutoff of 400 eV and no dipole correction. It has a shifted 2×2 mesh, Gaussian smearing of 0.08 eV, whose free energy it follows, and the PAW files H and Si.", "search": "The kicked atoms are given one common velocity, and the rest start still, at 0 K. Velocity Verlet moves them on VASP's forces, with no thermostat and a time step that keeps each move under about 0.1 Å. As bonds stretch, the electrons are solved again from spin-polarised starts, and a lower state is taken. A trial near the threshold then goes back to about where that state became the lower. The energy that it still gains is added to the outward motion of the kicked atoms and their ligands. A trial ends once the leading atom has turned back, or has come clear, with whatever it carries, by 2.5 Å more than the covalent radii's sum and at least 4 Å, or by 0.8 Å less once it's over the whole slab and pulled by under 0.2 eV/Å. One that does neither in 1.6 ps or 700 steps, or that nears the slab's next image, counts as not leaving. One that is clear counts as leaving if it has energy to spare. That is its kinetic energy along the normal, less the binding that remains and the numerical drift of the total energy, of which a hot molecule, or one with atoms that weren't kicked, is charged only its rise's share. The binding comes from the slab and the fragment calculated apart, each neutral and as it stands. Kicks are tried until one that takes it off and one that doesn't lie within 6%. That assumes that a stronger kick never does less, which can fail where the atom runs into others or can take them with it. Where that seemed likely, a weaker kick was tried too.", "limits": "This is one site and one direction, and counts only the first flight. What leaves is taken to be neutral, and the electrons stay in their lowest state that was found. Their total spin is free to change, which a real flight may be too quick for, and would then cost more. There are no vibrations, which would spread the threshold, and no spin–orbit coupling, which would lower it for a heavy open-shell atom. It isn't the ion energy at which sputtering begins, since an ion passes on only part of its energy, and that has to be turned outwards.", "check_against_measurements": "Three thresholds in r²SCAN were checked against electron-beam damage. A threshold's largest part is the energy to free an atom, which was checked by 24 elements' cohesive energies, without zero-point or spin–orbit terms. In r²SCAN those are a mean of 0.36 eV (6%) off, and the differences between elements 0.51 eV (25%), of which 94% have the right sign. The three thresholds meet the marks that were set beforehand, but those differences miss theirs, of 20%, so a comparison between elemental solids is rough. Its bonds to other elements weren't checked.", "slab": "H₁₈Si₅₆, over 118 Å². The slab was cut from the bulk crystal, with 7 atomic layers and an H-capped back. The lowest 2 layers and their H are held. Of the surface before its modification: The p(2×2) buckling stands in for the real face's closely related c(4×2). The modified layer is the lowest, in r²SCAN+rVV10 in our DFT code, of those that learned potentials proposed after 4,852 trial structures. A plasma leaves a layer that is less ordered, and often thicker. Its lattice is r²SCAN+rVV10's, from our DFT code. Its free atoms were relaxed in r²SCAN in VASP, to a largest force of 0.03 eV/Å.", "threshold_in_r²SCAN": {"eV": 3.59, "between_eV": [3.497, 3.689], "found": "as the middle of those two kicks, to within 2.7%", "the_H_leaves_just_above_it_as": "H", "ratio_to_the_frozen_removal_energy": 1.03}, "the_kicked_atoms": {"about": "In r²SCAN, before the kick. Bonds are judged by distance, up to 1.25 times the covalent radii's sum, but none is counted between a compound's cations, and only one for an H on a non-metal. Bader's charges scatter by about 0.1 e between like atoms, and divide a bond between the host's own atoms unreliably.", "kicked_mass_Da": 1.0, "depth_of_the_H_under_the_highest_atom_Å": 0.0, "bonds_to_the_rest_Å": {"H–Si": [1.49]}, "Bader_charges_e": {"the_kicked_H": -0.61, "mean_of_the_atoms_that_hold_it": {"Si": 0.59}}, "the_slab's_gap_on_these_k_points_eV": 0.65}, "frozen_removal_energy": {"about": "The energy to take the kicked atoms far away with every atom frozen, theirs and the slab's, as single points on the r²SCAN structure. The slab and the free atoms are each neutral, and each the lowest that a few starting spins led to. The other methods start from r²SCAN's electronic states, and only rVV10 has long-range dispersion. Nothing relaxes, so it's more than a desorption energy.", "eV": {"r²SCAN": 3.49, "r²SCAN+rVV10": 3.5, "PBEsol": 3.47, "RPBE": 3.33, "HSE06": 3.48}, "the_methods": "agree that it costs energy", "spread_eV": 0.18, "spread_%_of_r²SCAN's": 5.1, "moments_in_r²SCAN_μB": {"free H": 1, "the slab that is left": 1.0}}, "trials_in_r²SCAN": [{"kick_eV": 3.497, "outcome": "the H turned back", "after_fs": 42, "steps_calculated": 40, "highest_rise_Å": 2.21, "gained_by_changes_of_spin_state_eV": 0.03, "drift_of_the_total_energy_%_of_the_kick": -0.1}, {"kick_eV": 3.689, "outcome": "H leaves", "after_fs": 20, "steps_calculated": 33, "highest_rise_Å": 2.37, "kinetic_energy_along_the_normal_eV": 0.17, "binding_that_remains_eV": 0.08, "spare_eV": 0.09, "gained_by_changes_of_spin_state_eV": 0.03, "drift_of_the_total_energy_%_of_the_kick": 0.0}, {"kick_eV": 5.189, "outcome": "H leaves", "after_fs": 10, "steps_calculated": 26, "highest_rise_Å": 2.31, "kinetic_energy_along_the_normal_eV": 1.73, "binding_that_remains_eV": 0.09, "spare_eV": 1.64, "gained_by_changes_of_spin_state_eV": 0.01, "drift_of_the_total_energy_%_of_the_kick": 0.0}], "the_slowest_flight_that_left": {"about": "In r²SCAN, after the kick of 3.689 eV. The rise, the kinetic energy and the pull are along the normal, for the centre of mass of the kicked atoms with any ligands that hung on them, less any that have broken away. Their moment is that within the PAW spheres, which hold only part of it.", "columns": ["fs", "rise_Å", "kinetic_energy_eV", "the_cell's_potential_energy_eV", "pull_back_eV_per_Å", "moment_μB"], "rows": [[2.14, 0.53, 2.59, 1.1, 2.9, 0.0], [4.95, 1.05, 1.19, 2.46, 2.35, 0.0], [9.16, 1.56, 0.52, 3.1, 0.8, 0.32], [15.16, 2.06, 0.25, 3.36, 0.33, 0.36]], "hardest_pull_eV_per_Å": 2.9, "at_a_rise_of_Å": 0.53, "as_H_comes_clear": {"angle_from_the_normal_deg": 27, "kinetic_energy_of_its_sideways_motion_eV": 0.05, "kinetic_energy_of_the_slab_eV": 0.03, "largest_move_of_an_atom_of_the_slab_Å": 0.08}}, "least_energy_of_a_particle_that_could_give_the_kick": {"about": "By the kinematics of one elastic head-on collision, from the r²SCAN threshold. They hold only for one direct hit from behind the atom, as by an electron that has crossed a thin foil, and aren't thresholds for a plasma's ions.", "an_ion_eV": {"He": 5.59, "Ne": 19.8, "Ar": 37.4, "Kr": 76.5, "Xe": 119.0}, "an_electron_keV": 1.65}, "tests_of_the_method": {"The frozen removal energy in r²SCAN on a Γ-centred 3×3 mesh": {"eV": 3.49, "difference_eV": 0.0, "difference_%": 0.0}, "The whole search in PBEsol, on the slab relaxed in it at the same lattice": {"eV": 3.59, "difference_eV": -0.01, "difference_%": -0.2, "between_eV": [3.491, 3.683], "note": "The kicks that were tried don't resolve this difference."}, "The whole search in RPBE, on the slab relaxed in it at the same lattice": {"eV": 3.4, "difference_eV": -0.19, "difference_%": -5.4, "between_eV": [3.309, 3.491]}}, "structure": {"about": "In Å, with atoms counted from 0.", "cell": [[10.872, 0.0, 0.0], [0.0, 10.872, 0.0], [0.0, 0.0, 24.3]], "symbols": ["Si", "Si", "Si", "Si", "Si", "Si", "Si", "Si", "Si", "Si", "Si", "Si", "Si", "Si", "Si", "Si", "H", "H", "H", "H", "H", "H", "H", "H", "H", "H", "H", "H", "H", "H", "H", "H", "Si", "Si", "Si", "Si", "Si", "Si", "Si", "Si", "Si", "Si", "Si", "Si", "Si", "Si", "Si", "Si", "Si", "Si", "Si", "Si", "Si", "Si", "Si", "Si", "Si", "Si", "Si", "Si", "Si", "Si", "Si", "Si", "Si", "Si", "Si", "Si", "Si", "Si", "Si", "Si", "H", "H"], "positions": [[5.436, 5.436, 2.928], [8.154, 8.154, 2.928], [5.436, 0.0, 2.928], [8.154, 2.718, 2.928], [0.0, 5.436, 2.928], [2.718, 8.154, 2.928], [0.0, 0.0, 2.928], [2.718, 2.718, 2.928], [9.513, 6.795, 4.287], [1.359, 9.513, 4.287], [9.513, 1.359, 4.287], [1.359, 4.077, 4.287], [4.077, 6.795, 4.287], [6.795, 9.513, 4.287], [4.077, 1.359, 4.287], [6.795, 4.077, 4.287], [4.622, 4.638, 2.007], [6.25, 6.233, 2.007], [7.356, 7.339, 2.007], [8.951, 8.968, 2.007], [4.644, 10.056, 2.0], [6.227, 0.815, 2.0], [7.338, 1.927, 2.0], [8.969, 3.509, 2.0], [0.791, 6.251, 2.0], [10.08, 4.62, 2.0], [3.533, 8.945, 2.0], [1.903, 7.362, 2.0], [0.814, 0.798, 2.007], [10.057, 10.074, 2.007], [1.92, 1.904, 2.007], [3.515, 3.532, 2.007], [8.172, 5.418, 5.642], [0.038, 8.112, 5.645], [8.143, 0.012, 5.647], [10.825, 2.764, 5.642], [2.706, 5.446, 5.647], [5.393, 8.197, 5.638], [2.726, 10.863, 5.646], [5.478, 2.68, 5.645], [1.37, 6.77, 7.096], [4.059, 9.53, 7.094], [1.334, 1.384, 6.902], [4.098, 4.063, 6.914], [6.778, 6.811, 6.887], [9.526, 9.491, 6.914], [6.819, 1.348, 7.096], [9.497, 4.093, 7.107], [-0.001, 5.438, 8.519], [2.71, 8.155, 8.492], [0.003, 0.0, 8.235], [2.718, 2.715, 8.235], [5.471, 5.42, 8.22], [8.17, 8.118, 8.219], [5.434, 10.879, 8.493], [8.152, 2.719, 8.519], [4.183, 6.743, 9.716], [6.846, 9.406, 9.716], [4.079, 1.502, 9.765], [6.676, 4.123, 9.758], [9.467, 6.913, 9.758], [1.216, 9.511, 9.765], [9.673, 1.367, 9.772], [1.351, 3.917, 9.773], [3.428, 4.677, 10.492], [5.996, 7.594, 10.966], [2.022, 0.696, 10.503], [5.028, 3.152, 11.188], [7.694, 5.896, 10.94], [10.438, 8.561, 11.188], [8.913, 10.162, 10.492], [0.45, 2.268, 11.233], [8.048, 5.541, 12.346], [5.591, 7.998, 12.343]], "held_atoms": [0, 1, 2, 3, 4, 5, 6, 7, 8, 9, 10, 11, 12, 13, 14, 15, 16, 17, 18, 19, 20, 21, 22, 23, 24, 25, 26, 27, 28, 29, 30, 31], "kicked_atoms": [72], "direction_of_the_kick": [0, 0, 1], "moves_of_over_0.2_Å_by_the_end_of_the_trial_at_3.689_eV": {"H 72": [-0.36, 0.36, 2.37]}}, "run_times": ["r²SCAN relaxation in VASP (74 atoms): 169 s on 32 vCPUs (Intel Xeon).", "single point in VASP (r²SCAN), 6 runs (73 to 74 atoms): 67 to 398 s each on 32 vCPUs (AMD EPYC).", "single points of a free atom or molecule in VASP, in several spin states (r²SCAN) (1 atoms): 19 s on 16 vCPUs (Intel Xeon).", "a leg of a r²SCAN trajectory in VASP, 3 runs (74 atoms): 1,222 to 3,225 s each on 32 vCPUs (AMD EPYC, Intel Xeon).", "PBEsol relaxation in VASP (74 atoms): 134 s on 32 vCPUs (AMD EPYC).", "a leg of a PBEsol trajectory in VASP, 2 runs (74 atoms): 860 to 1,429 s each on 32 vCPUs (Intel Xeon).", "single point in VASP (PBEsol) (73 atoms): 120 s on 32 vCPUs (Intel Xeon).", "single points of a free atom or molecule in VASP, in several spin states (PBEsol) (1 atoms): 11 s on 16 vCPUs (Intel Xeon).", "RPBE relaxation in VASP (74 atoms): 237 s on 32 vCPUs (Intel Xeon).", "a leg of a RPBE trajectory in VASP, 3 runs (74 atoms): 1,129 to 1,408 s each on 32 vCPUs (AMD EPYC, Intel Xeon).", "single point in VASP (RPBE), 2 runs (73 atoms): 129 to 170 s each on 32 vCPUs (AMD EPYC).", "single points of a free atom or molecule in VASP, in several spin states (RPBE) (1 atoms): 9 s on 16 vCPUs (Intel Xeon).", "single points in VASP (r²SCAN, r²SCAN+rVV10, PBEsol, RPBE), 2 runs (73 to 74 atoms): 150 to 274 s each on 32 vCPUs (AMD EPYC, Intel Xeon).", "single points of a free atom or molecule in VASP, in several spin states (r²SCAN, r²SCAN+rVV10, PBEsol, RPBE) (1 atoms): 44 s on 16 vCPUs (Intel Xeon).", "r²SCAN single point in VASP, with Bader's charges by critic2 (74 atoms): 123 s on 32 vCPUs (AMD EPYC).", "single points in VASP (r²SCAN, HSE06), 2 runs (73 to 74 atoms): 665 to 1,207 s each on 32 vCPUs (AMD EPYC, Intel Xeon).", "single points of a free atom or molecule in VASP, in several spin states (r²SCAN, HSE06) (1 atoms): 64 s on 16 vCPUs (AMD EPYC)."]}